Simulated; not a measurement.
{"step": "Ni(CH2CHCH2)(Cp)* → Ni(CH2CHCH2)* + (Cp)*", "covered_by": "Si*, 14 in the cell, or 13.4 a nm²", "abbreviations": {"Cp": "cyclopentadienyl, C5H5"}, "face": "δ-Ni₂Si(100)", "about": "Part of a network of reactions for the thermal atomic layer deposition of Ni2Si on itself. The slab was cut from the crystal at rev-vdW-DF2's lattice (a = 5.016, b = 3.715, c = 7.040 Å), and is 6.9 Å thick, with its lowest 44% of atoms held and Ni outermost. In rev-vdW-DF2 it had the lowest surface energy, by only 1 to 3%, of 57 endings of 9 low-index faces that aren't polar, each in its smallest cell, at chemical potentials midway between those of the film's equilibria with its two neighbouring solids. In rev-vdW-DF2's tests of this slab with Cl, CO and an adatom, a finer k-mesh than the energies' moved an energy of adsorption by up to 0.007 eV (0.5%), a wider cell (where the site was the same) by 0.009 eV (0.7%), and more held layers by 0.07 eV (5.0%), where the percentages are of those energies' mean size. The film is taken to be this form of the crystal, though it may grow in another, or be amorphous.", "method": "Plane-wave PAW DFT in our DFT code. rev-vdW-DF2 made the structures and vibrations, from starts that learned potentials proposed, and r²SCAN+rVV10, optB88-vdW and RPBE are single points on those structures. optB88-vdW is close kin to rev-vdW-DF2, so their agreement shows little. RPBE has no dispersion, so it binds large fragments too weakly, to the slab and to each other. A star marks what is adsorbed. Energies are electronic, with no zero-point energy unless they say so. PET-MAD ran with D3 dispersion. The slab is Ni48Si24, with its lowest 32 atoms held, in a cell of 1.05 nm² by 27.5 Å, with a dipole correction. Its k-mesh is 2×2 shifted for structures and 3×3 for energies, which are extrapolated from a Gaussian smearing of 0.2 eV. Each energy had a search for lower electronic states. rev-vdW-DF2's also tested for a magnet, and the other methods have spin only where it found one. In a bond or a structure the slab's atoms are marked (s) and the layer's (l), and z is from the slab's highest atom under the layer alone. Atoms count as bonded within 1.22 times the sum of their covalent radii plus 0.1 Å, and hollows of different stacking aren't told apart. Wavenumbers are with the slab held still, so by the reduced mass the stretch of a bond to one of its atoms is too low, by up to about half where that atom is much the lighter. The layer is held still too, so the stretch of a heavy atom's bond to one of its light atoms can be several times too low. The layer serves as the surface. Its atoms stay near their places in the lowest arrangement found in which all touch the slab, and none of the slab's moves by over about 1.8 Å. Each energy is taken against that layer alone. Whatever the equation names is added to the whole layer. Whether such a layer would form, or last at a process's temperature, isn't tested here. Each reactant and product is at its lowest found, in a cell of its own with the whole layer.", "the_layer_alone_in_rev-vdW-DF2": {"copies_by_their_bonds": {"Si to 2 Ni": 4, "Si to 3 Ni and 2 Si": 4, "Si to 2 Ni and 1 Si": 2, "Si to 3 Ni and 1 Si": 2, "Si to 1 Ni": 2}, "contacts_of_bonding_length_between_copies": {"Si–Si": 18}}, "search": "The learned potential PET-MAD began 32 scans, and refined the lowest. DFT tried 3 of its lowest paths, and a lower one may exist. Moves between sites are taken to be faster than the step.", "known_errors": ["Against 15 barriers of small molecules on Ru, Rh, Ir and NiAl, derived from measurements (three are those of functionals that match molecular beams, one of them RPBE), the mean absolute error was 0.41 eV (46% of the mean size) in rev-vdW-DF2, 0.50 (55%) in r²SCAN+rVV10, 0.35 (39%) in optB88-vdW and 0.16 (18%) in RPBE. On average rev-vdW-DF2 put the 7 from the gas 0.56 eV (77%) too low, the 5 splittings on the surface 0.29 eV (31%) too low and the 3 recombinations 0.28 eV (22%) too high. In rev-vdW-DF2, 29 differences between them of over 0.2 eV (0.87 on average) were 58% off, and 86% had the right sign. So rev-vdW-DF2 missed our pass mark (0.2 eV and 25%, with differences under 50% off and 85% right in sign). RPBE met it. Trends between faces are barely tested. No measured case had a halogen, a precursor or a large ligand, or was on Mo or a silicide.", "In all 26 whole reactions that were checked against tabulated enthalpies (of metal halides, carbonyls and RuO₄), all four methods put the way from the gaseous precursor to the film too far uphill, by a mean 1.6 to 1.9 eV a molecule (47% to 57% of the mean size). Their spread doesn't show this error, and how it's shared among the steps is unknown.", "That check is of clean faces. Among spectators only two values were checked, water's binding among O on Ru and CO's barrier to burning among O on Rh (with 0.44 of a layer, against the measured 0.5), and the mean absolute error was 0.18 eV (20% of the mean size) in rev-vdW-DF2, 0.33 (37%) in r²SCAN+rVV10, 0.18 (21%) in optB88-vdW and 0.27 (30%) in RPBE. These are too few for a pass.", "A lower arrangement may exist. A fragment that is no step's reactant has seldom had such a start.", "Of 161 random states and tops on covered faces, a search twice as long from another seed found one lower by over 0.1 eV for 29 (18%), by 1.12 eV at most, and only a higher one for 25. It found one for 1 of the 2 that had none.", "In 14 random cases with no spin in the narrower cells, VASP's r²SCAN+rVV10 gave the saddles' heights over their two ends within 0.008 eV of this program's on average (1.0% of their mean size), and 0.04 eV at worst."], "outcome": "The top is a saddle that was converged on DFT's forces, with a negative curvature along its mode. DFT relaxations from its two sides gave the structures before and after it. Those could stop at 0.05 eV/Å, so either may be a shelf and no true minimum. It's the highest point of a path of several stages, not all of which DFT followed. The reactants are still whole on both sides of this saddle, so it only changes how they're bound. A further search went on from there towards the products, and its top lies 0.12 eV lower in rev-vdW-DF2.", "top_above_the_reactants_eV": {"covered": {"rev-vdW-DF2": 0.47, "r²SCAN+rVV10": 0.54, "optB88-vdW": 0.51, "RPBE": 0.56, "range": "0.09 eV, 17% of their mean size (0.07 eV without RPBE)"}, "clean": {"rev-vdW-DF2": 0.27, "r²SCAN+rVV10": 0.26, "optB88-vdW": 0.28, "RPBE": 0.19}}, "top_above_the_free_molecule_eV": {"covered": {"rev-vdW-DF2": -1.79, "r²SCAN+rVV10": -2.06, "optB88-vdW": -1.82, "RPBE": -0.42, "range": "1.64 eV, 108% of their mean size (0.27 eV without RPBE)", "signs": "agree"}, "clean": {"rev-vdW-DF2": -2.98, "r²SCAN+rVV10": -3.3, "optB88-vdW": -2.82, "RPBE": -1.1}}, "rise_of_the_top_from_the_clean_face_eV": {"rev-vdW-DF2": 1.19, "r²SCAN+rVV10": 1.24, "optB88-vdW": 1.0, "RPBE": 0.68, "range": "0.56 eV, 55% of their mean size (0.24 eV without RPBE)", "signs": "agree"}, "rates": {"about": "By transition-state theory, at kT/h over the highest in free energy of the top and the two sides, with no tunnelling, diffusion or count of equivalent paths. Where two fragments meet, a constant is per site, and is to be multiplied by both coverages. The adsorbate's atoms vibrate harmonically on a rigid slab, with imaginary modes and those under 50 cm⁻¹ raised to that, which understates the entropy of what is loosely bound. They leave out the layer's own vibrations and the entropy of its arrangements. The products apart have no energy here, so no rise to them is counted.", "°C": [200, 300, 400], "forward": {"rev-vdW-DF2_zero_point_change_to_the_top_eV": -0.06, "rev-vdW-DF2_prefactor_over_the_top_at_300_°C_per_s": "4.1e+12", "log10_rate_constant_per_s": {"rev-vdW-DF2": [8.2, 9.0, 9.6], "r²SCAN+rVV10": [7.5, 8.4, 9.1], "optB88-vdW": [7.7, 8.6, 9.3], "RPBE": [7.2, 8.2, 8.9], "range": [1.0, 0.8, 0.7], "range_without_RPBE": [0.7, 0.6, 0.5]}}, "from_the_gas": {"about": "Of an ideal gas that is trapped at every collision, and then either leaves or takes this step, on 15 sites a nm².", "collisions_per_site_and_s_at_10_Pa": [6300.0, 5700.0, 5300.0], "log10_chance_per_collision": {"rev-vdW-DF2": [0.0, 0.0, 0.0], "r²SCAN+rVV10": [0.0, 0.0, 0.0], "optB88-vdW": [0.0, 0.0, 0.0], "RPBE": [-1.6, -2.2, -2.6], "range": [1.6, 2.2, 2.6], "range_without_RPBE": [0.0, 0.0, 0.0]}}}, "in_rev-vdW-DF2": {"apart": {"Ni(CH2CHCH2)(Cp)*": "Ni to 1 Si; C to 1 Si"}, "along_the_path": {"before": {"eV_against_the_top_on_the_structures_mesh": -0.04, "parting_Ni1–C16_Å": 2.11, "bonded": "Ni to 3 Si; C to 1 Si"}, "top": {"eV_against_the_top_on_the_structures_mesh": 0.0, "parting_Ni1–C16_Å": 2.1, "bonded": "Ni to 3 Si; C to 1 Si"}, "after": {"eV_against_the_top_on_the_structures_mesh": -0.25, "parting_Ni1–C16_Å": 2.13, "bonded": "Ni to 3 Si; C to 1 Si (×2)"}}, "at_the_top": {"bonds_to_the_slab_Å": {"Ni1–Si(l)": [2.2, 2.3, 2.62], "C2–Si(l)": [1.92]}, "own_bonds_Å": {"Ni1–C5": 2.06, "C2–C5": 1.51, "Ni1–C7": 2.1, "C5–C7": 1.39, "C10–C12": 1.4, "C12–C14": 1.41, "Ni1–C16": 2.1, "C14–C16": 1.46, "Ni1–C18": 2.19, "C10–C18": 1.42, "C16–C18": 1.43}, "bader_charge_e": -0.97, "bader_charges_e": {"Ni1": 0.09, "C2": -0.63, "C5": -0.09, "C7": -0.13, "C10": -0.04, "C12": -0.05, "C14": -0.13, "C16": -0.14, "C18": -0.12}, "work_function_eV": {"the_layer_alone": 4.92, "with_it": 4.42}, "wavenumbers_cm-1": "36i 52 79 86 104 134 150 164 177 208 236 316 339 379 442 561 574 582 668 692 706 725 765 788 810 817 864 875 889 914 973 995 1005 1046 1052 1078 1101 1149 1227 1240 1310 1325 1364 1371 1409 1426 1492 2892 2965 3017 3028 3082 3091 3104 3106 3119 3134", "structure_Å": "Ni1 0.00 0.00 3.48; C2 2.49 -1.25 3.21; H3 3.01 -2.22 3.12; H4 3.26 -0.48 3.41; C5 1.43 -1.25 4.28; H6 1.69 -0.85 5.26; C7 0.25 -1.98 4.13; H8 0.11 -2.68 3.30; H9 -0.41 -2.13 4.99; C10 -1.23 2.22 5.12; H11 -2.16 2.14 5.69; C12 -0.92 3.21 4.19; H13 -1.57 4.04 3.90; C14 0.34 2.93 3.63; H15 0.94 3.60 3.02; C16 0.86 1.73 4.30; H17 1.93 1.52 4.36; C18 -0.14 1.31 5.22; H19 -0.02 0.58 6.02; Si(l) -0.07 1.12 1.59; Si(l) 1.59 -0.82 1.57; Si(l) -1.93 -0.35 2.28"}}, "notes": ["Ni(CH2CHCH2)(Cp)* is bound differently on the clean face (Ni to 3 Ni and 2 Si; C to 2 Ni; C to 1 Ni (×5)), so the two faces' values are of unlike states."], "doubts": ["Some of these results are doubtful; see the notes after them."], "notes_on_the_results": {"doubts": ["Ni(CH2CHCH2)(Cp)* moves an atom of the slab or the layer by 0.77 Å, so it doesn't simply lie on the face as that was cut.", "Ni(CH2CHCH2)(Cp)* on the clean face has a ring that lies on the slab, and holds its Ni by only one carbon, so it's well on the way to splitting."]}, "run_times": ["a search for a fragment's layers with the learned potential PET-MAD (97 atoms): 3,870 s on 16 vCPUs (AMD EPYC).", "anneals by molecular dynamics, and relaxations with a learned potential, and not DFT (86 atoms): 100 s on one shared H100.", "relaxations with a learned potential, and not DFT (86 atoms): 1 s on one shared H100.", "rev-vdW-DF2 relaxation of a slab in our DFT code, 5 runs (86 atoms): 56 to 119 s each on 16 vCPUs (AMD EPYC, Intel Xeon).", "rev-vdW-DF2 single point on a slab in our DFT code, with a search for lower electronic states, 4 runs (86 to 105 atoms): 29 to 938 s each on 16 vCPUs (AMD EPYC, Intel Xeon).", "a search for a fragment's poses with the learned potential PET-MAD (105 atoms): 2,789 s on 16 vCPUs (Intel Xeon).", "a search for a step's saddles with the learned potential PET-MAD, 2 runs (105 atoms): 1,963 to 3,144 s each on 16 vCPUs (AMD EPYC, Intel Xeon).", "rev-vdW-DF2 search for a saddle and its ends in our DFT code, with the learned potential PET-MAD choosing the steps, 2 runs (105 atoms): 1,961 to 2,002 s each on 16 vCPUs (Intel Xeon).", "r²SCAN+rVV10 single point on a slab in our DFT code, with a search for lower electronic states, 2 runs (86 to 105 atoms): 253 to 289 s each on 16 vCPUs (AMD EPYC, Intel Xeon).", "optB88-vdW single point on a slab in our DFT code, with a search for lower electronic states, 2 runs (86 to 105 atoms): 109 to 168 s each on 16 vCPUs (Intel Xeon).", "RPBE single point on a slab in our DFT code, with a search for lower electronic states, 2 runs (86 to 105 atoms): 68 to 104 s each on 16 vCPUs (Intel Xeon).", "rev-vdW-DF2 force constants of an adsorbate by finite differences in our DFT code, 4 runs (105 atoms): 791 to 936 s each on 16 vCPUs (AMD EPYC, Intel Xeon)."]}